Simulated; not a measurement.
{"series": "P on Ga's site in α-Ga2O3, at each charge, as a scatterer of heat", "what_changes": "the charge", "about": "These values are gathered from the members' own records, and the series may have further members that aren't given here. A pair of members is compared in the methods that have both. The methods disagree on it if two put it in opposite orders, each by more than any stated margin, and it's otherwise too close to tell if one is within that margin. Signs are counted likewise. A percentage is null where the mean size is within the margin. Agreement between methods doesn't show that they're right.", "quantities": [{"quantity": "the thermal resistivity that 1e20 defects per cm³ add at 300 K, in m K/kW", "methods_and_checks": ["Each value is from VASP's force constants in that method, our T-matrix for one defect, and phono3py's Boltzmann equation, with our own sum over the three lowest branches. HSE06 and PBEsol take part of their force constants from r²SCAN, so the three aren't independent. Scattering by free carriers is left out, and for dopants that give them the measured added resistivity is typically four times r²SCAN's. For other impurities r²SCAN's is typically off by a factor of 1.6, either way. Both missed our pass mark of 1.5. Defects nearly always lower the conductivity, so the tally of signs says little here."], "members": [{"member": "a charge of +2", "r²SCAN": 5.64, "HSE06": 6.32, "PBEsol": 5.69}, {"member": "a charge of 0", "r²SCAN": 8.99, "HSE06": 10.1, "PBEsol": 9.0}], "agreement": {"all methods": {"on_each_member's_sign": {"agree": 2, "disagree": 0}, "on_each_pair's_order": {"agree": 1, "disagree": 0}}, "HSE06 against r²SCAN": {"on_each_member's_sign": {"agree": 2, "disagree": 0}, "on_each_pair's_order": {"agree": 1, "disagree": 0}, "mean_difference": 0.895, "mean_absolute_difference_as_percent_of_the_mean_size": 12.2, "mean_absolute_difference_in_changes_between_members_as_percent_of_their_mean_size": 12.8}, "PBEsol against r²SCAN": {"on_each_member's_sign": {"agree": 2, "disagree": 0}, "on_each_pair's_order": {"agree": 1, "disagree": 0}, "mean_difference": 0.03, "mean_absolute_difference_as_percent_of_the_mean_size": 0.4, "mean_absolute_difference_in_changes_between_members_as_percent_of_their_mean_size": 1.2}}}, {"quantity": "the fall in the conductivity, as a mean over directions, at 300 K with 1e20 defects per cm³, in per cent", "methods_and_checks": ["Each value is from VASP's force constants in that method, our T-matrix for one defect, and phono3py's Boltzmann equation, with our own sum over the three lowest branches. HSE06 and PBEsol take part of their force constants from r²SCAN, so the three aren't independent. Scattering by free carriers is left out, and for dopants that give them the measured added resistivity is typically four times r²SCAN's. For other impurities r²SCAN's is typically off by a factor of 1.6, either way. Both missed our pass mark of 1.5. Defects nearly always lower the conductivity, so the tally of signs says little here."], "members": [{"member": "a charge of +2", "r²SCAN": 8.4, "HSE06": 8.4, "PBEsol": 7.9}, {"member": "a charge of 0", "r²SCAN": 12.7, "HSE06": 12.8, "PBEsol": 12.0}], "agreement": {"margin": 1.0, "all methods": {"on_each_member's_sign": {"agree": 2, "disagree": 0}, "on_each_pair's_order": {"agree": 1, "disagree": 0}}, "HSE06 against r²SCAN": {"on_each_member's_sign": {"agree": 2, "disagree": 0}, "on_each_pair's_order": {"agree": 1, "disagree": 0}, "mean_difference": 0.05, "mean_absolute_difference_as_percent_of_the_mean_size": 0.5, "mean_absolute_difference_in_changes_between_members_as_percent_of_their_mean_size": 2.3}, "PBEsol against r²SCAN": {"on_each_member's_sign": {"agree": 2, "disagree": 0}, "on_each_pair's_order": {"agree": 1, "disagree": 0}, "mean_difference": -0.6, "mean_absolute_difference_as_percent_of_the_mean_size": 5.7, "mean_absolute_difference_in_changes_between_members_as_percent_of_their_mean_size": 4.7}}}, {"quantity": "the guest's mean stiffness against being moved alone, as a change in per cent from that of the atom that it replaces", "methods_and_checks": ["Each value is from VASP's force constants in that method, our T-matrix for one defect, and phono3py's Boltzmann equation, with our own sum over the three lowest branches. HSE06 and PBEsol take part of their force constants from r²SCAN, so the three aren't independent. Scattering by free carriers is left out, and for dopants that give them the measured added resistivity is typically four times r²SCAN's. For other impurities r²SCAN's is typically off by a factor of 1.6, either way. Both missed our pass mark of 1.5."], "members": [{"member": "a charge of +2", "r²SCAN": 72.0, "HSE06": 91.0, "PBEsol": 82.0}, {"member": "a charge of 0", "r²SCAN": 35.0, "HSE06": 51.0, "PBEsol": 28.0}], "agreement": {"margin": 2.0, "all methods": {"on_each_member's_sign": {"agree": 2, "disagree": 0}, "on_each_pair's_order": {"agree": 1, "disagree": 0}}, "HSE06 against r²SCAN": {"on_each_member's_sign": {"agree": 2, "disagree": 0}, "on_each_pair's_order": {"agree": 1, "disagree": 0}, "mean_difference": 17.5, "mean_absolute_difference_as_percent_of_the_mean_size": 32.7, "mean_absolute_difference_in_changes_between_members_as_percent_of_their_mean_size": 8.1}, "PBEsol against r²SCAN": {"on_each_member's_sign": {"agree": 2, "disagree": 0}, "on_each_pair's_order": {"agree": 1, "disagree": 0}, "mean_difference": 1.5, "mean_absolute_difference_as_percent_of_the_mean_size": 15.9, "mean_absolute_difference_in_changes_between_members_as_percent_of_their_mean_size": 45.9}}}]}